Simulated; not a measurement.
{"formula": "V4O7F5", "space_group": "P1", "property": "band gap", "method": {"name": "HSE06, without phonons or spin–orbit coupling", "program": "dft", "known_error": "In our tests on seven magnetic oxides of Ti or V, HSE06's gap was 0.9 to 2.2 eV wider than the measured one."}, "notes": ["Whether the gap is direct is judged in the zone of the magnetic cell, which is twice as large as the crystal's primitive cell and folds its bands.", "HSE06 can hold up moments and open a false gap in a compound that is really a metal, as many with one d electron or a mixed valence are.", "The remaining notes are on the crystal's structure and ground state.", "r²SCAN+U can choose the wrong magnetic order, or give one to a crystal that really has none.", "A U can give moments to a compound with one d electron that really has none, as it does the metal SrVO₃, and VO₂, whose ions really pair."], "structure": {"cell": {"a": 5.171, "b": 5.237, "c": 8.94, "alpha": 73.81, "beta": 73.83, "gamma": 61.07}, "sites": [["V", "1a", 0, 0, 0], ["V", "1a", 0.1705, 0.2544, 0.2457], ["V", "1a", 0.4104, 0.4808, 0.5059], ["V", "1a", 0.7015, 0.6982, 0.7583], ["O", "1a", 0.0231, 0.578, 0.1436], ["O", "1a", 0.0482, 0.0552, 0.1835], ["O", "1a", 0.0695, 0.62, 0.6076], ["O", "1a", 0.358, 0.8264, 0.9271], ["O", "1a", 0.3758, 0.3618, 0.3641], ["O", "1a", 0.5649, 0.569, 0.6731], ["O", "1a", 0.9008, 0.3412, 0.9], ["F", "1a", 0.424, 0.8248, 0.3939], ["F", "1a", 0.5353, 0.1069, 0.6435], ["F", "1a", 0.5434, 0.1171, 0.1173], ["F", "1a", 0.8632, 0.8806, 0.8694], ["F", "1a", 0.8871, 0.3026, 0.4299]], "relaxed_in": "r²SCAN+U (U = 1 eV on V)", "starting_structure": "a calculated one from the Materials Project"}, "values": {"band_gap_eV": 2.44, "gap_type": "indirect, but nearly direct", "least_direct_gap_eV": 2.46, "sizes_of_the_largest_moments_within_atomic_spheres_μB": {"V": 0.67, "O": 0.11}}, "ground_state": {"method": "r²SCAN+U", "program": "dft", "energy_above_hull_meV_per_atom": 7, "band_gap_eV": 1.2, "magnetic_order": "antiferromagnetic"}, "run_times": {"this_property": ["HSE06 single point with band energies (32 atoms, 16 k-points, bands at 3 k-points, spin-polarised): 2.0 min on 16 vCPUs (AMD EPYC)."]}}